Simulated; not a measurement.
{"formula": "YPdCu", "space_group": "P-6m2", "property": "plasma frequency and Fermi velocity", "method": {"name": "r²SCAN", "program": "The DFT code and BoltzTraP2 26.3.1", "known_error": "In our tests on 28 metals, its plasma frequencies missed the measured ones by 13% in the median and were mostly too high, most of all in the magnets Fe and FeSn, at 1.7 and 2.6 times the measured."}, "notes": ["BoltzTraP2 interpolated the bands from 672 irreducible k-points. The sums over the Fermi surface are at 300 K, without spin–orbit coupling. The plasma frequency is Drude's, unscreened. All electrons are taken to have one mean free path λ, which isn't calculated. Correlations that make electrons heavier are left out."], "values": {"plasma_frequency_eV": 5.02, "rms_fermi_velocity_1e5_m_per_s": 5.83, "resistivity_times_mean_free_path_1e-16_ohm_m2": 12.1, "lowest_plasma_frequency_eV": 4.09, "highest_plasma_frequency_eV": 5.43, "resistivity_times_mean_free_path_along_best_axis_1e-16_ohm_m2": 10.6, "resistivity_times_mean_free_path_along_worst_axis_1e-16_ohm_m2": 17.2}, "structure": {"cell": {"a": 4.314, "c": 3.571}, "sites": [["Y", "1a", 0, 0, 0], ["Pd", "1d", "1/3", "2/3", 0.5], ["Cu", "1f", "2/3", "1/3", 0.5]], "relaxed_in": "r²SCAN", "starting_structure": "a calculated one from the Alexandria database"}, "ground_state": {"method": "r²SCAN", "program": "dft", "energy_above_hull_meV_per_atom": 70, "magnetic_order": "none"}, "notes_on_the_results": {"notes": ["The plasma frequency is 5.43 eV in the ab plane and 4.09 along c, with a root mean square of 5.02. On their own k-mesh, these sums have 0.54 states per eV and atom at the Fermi level.", "The resistivity times λ is 10.6 × 10⁻¹⁶ Ω m² in the ab plane and 17.2 along c, with a harmonic mean of 12.1."]}, "run_times": {"this_property": ["r²SCAN single point with band energies, 5 runs (3 atoms, 891 k-points): from 13 s (bands at 112 k-points) to 22 s (bands at 320 k-points) on 4 vCPUs (Intel Xeon), summing to 88 s.", "BoltzTraP2, band interpolation and Boltzmann transport, 3 runs (3 atoms, 3 bands): from 8 s (112 irreducible k-points) to 14 s (672 irreducible k-points) on 4 vCPUs (AMD EPYC), summing to 30 s.", "Together these used 7.9 vCPU-minutes."]}}